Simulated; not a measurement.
{"formula": "AgZnVO4", "space_group": "I-4", "property": "point defect", "of": {"defect": "Si on V's site"}, "method": {"name": "HSE06 supercell at one k-point, with the atoms held where r²SCAN left them after a search in PBEsol, and corrected for its size", "program": "VASP 6.6.1, with our DFT code for the band gap and the permittivities, and pydefect 0.10.1 for the correction", "known_error": "Only two deep acceptors' levels were checked, which were 0.06 and 0.13 eV deeper than measured; it binds localised holes less deeply than our study in r²SCAN, by up to 2 eV in the widest gaps."}, "notes": ["Charges from +1 to −1 were calculated, in a supercell of 56 atoms whose images lie 10.2 Å apart. There, at one mean-value k-point, away from Γ, VASP relaxed ten defect structures with PBEsol, and then, with r²SCAN, the best at each charge that the defect held. A relaxation stops, often at its first step in the second functional, once it is predicted to gain under 4 meV more in the first or 8 meV in the second, and that gain is counted. One that runs out of steps may have up to 50 meV left. The size correction (after Kumagai and Oba) uses a static permittivity of 7.2 to 9.7 by axis.", "Only the nearest neighbours are listed, so longer bonds may be left out.", "In such a compound of V, HSE06's gap may be too wide as well as too narrow, and the levels' depths err with it.", "The remaining notes are on the crystal's structure and ground state.", "r²SCAN puts Cu's and Ag's filled d levels too high, so such a compound's gap is typically 0.8 to 1.5 eV too narrow, and can close."], "values": {"host_band_gap_eV": 3.77, "stable_charges": [0, -1], "further_charges_may_be_stable": true, "transition_levels": [{"charges": "0/-1", "above_valence_band_eV": 0.96, "below_conduction_band_eV": 2.8}]}, "structure": {"cell": {"a": 5.113, "c": 8.162}, "sites": [["Ag", "2a", 0, 0, 0], ["Zn", "2b", 0, 0, 0.5], ["V", "2c", 0, 0.5, 0.25], ["O", "8g", 0.1582, 0.2746, 0.3704]], "relaxed_in": "r²SCAN", "starting_structure": "a calculated one from the Alexandria database"}, "ground_state": {"method": "r²SCAN", "program": "our DFT code", "energy_above_hull_meV_per_atom": 19, "magnetic_order": "none"}, "notes_on_the_results": {"notes": ["VASP then ran HSE06 on three of the defect's structures and on the perfect cell, with the atoms held. Those are the states that were stable in r²SCAN or might become so, and the hybrid hasn't tested any other charge. The valence-band top is the perfect cell's highest level, moved by r²SCAN's step from its k-point to the true top, and the gap of 3.8 eV is HSE06's by our DFT code.", "As the Fermi level rises through the gap, the defect's charge goes from 0 to −1. (0/−1) lies 0.96 eV above the valence-band top and 2.80 eV below the conduction-band bottom. No positive state was found to be stable in the gap (but no starting structure put a second hole into the first one's distortion).", "Counting from the valence-band top, the study from r²SCAN's energies, in the same gap, has (0/−1) at 1.41 eV. That study's energy at a charge of 0 isn't plain r²SCAN's, whose self-interaction tends to spread a carrier. The trapped hole's energy is taken from its orbital, as calculated in the same structure without that carrier.", "At a charge of −1, it has 4 O at 1.64 Å, where V had 4 O at 1.72 Å. At a charge of 0, with one unpaired electron and 42% of the atoms' spin on one Ag, it has 4 O at 1.62 to 1.66 Å, where V had 4 O at 1.72 Å.", "With self-interaction taken out, the study in r²SCAN traps a hole 1.41 eV from the valence-band top, at a charge of 0. Methods can differ by half an eV or more on such a carrier, even on one structure."]}, "run_times": {"this_property": ["Our DFT code, r²SCAN single point (7 atoms, 5×5×5 k-mesh): 8 s on 4 vCPUs (Intel Xeon).", "Our DFT code, HSE06 single point with band energies (7 atoms, 5×5×5 k-mesh, bands at 3 k-points): 27 s on 16 vCPUs (AMD EPYC).", "Our DFT code, r²SCAN single point with band energies (7 atoms, 6×6×6 k-mesh, bands at 4 k-points): 11 s on 4 vCPUs (Intel Xeon).", "Our DFT code, r²SCAN DFPT Γ-point phonons, permittivity and Born charges with their ground state (7 atoms, 128 k-points, further k-points of its own for the field's response): 17 s on 16 vCPUs (AMD EPYC).", "pydefect, finite-size charge corrections, 15 runs: 2 to 4 s each on 4 vCPUs, summing to 37 s.", "Its runs, timed or not, include those on the perfect crystal, and the semilocal search for the defect's structures."]}}